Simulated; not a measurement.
{"formula": "La8CuSi2", "space_group": "C2/m", "property": "optical response and colour of a metal", "method": {"name": "r²SCAN", "program": "dft", "known_error": "In our tests on 21 metals, its reflectance near 633 nm missed the measured one by 4 percentage points in the median, but by 19 to 28 in copper, TiN and AuAl₂, and in an earlier test by 38 in VN."}, "notes": ["The spectrum is that of independent particles, without local fields or spin–orbit coupling. The free electrons' damping isn't calculated, but taken as 0.1 eV. The transitions between bands are smeared by 0.1 eV, and their lifetimes, which would smooth peaks and dips, are left out.", "A reflectance is a flat surface's at normal incidence, and the colour is that of its mirror reflection in daylight. They and ε are means over polarisations. The film is free-standing and has that mean ε, and the sunlight is AM1.5G. The sphere is far smaller than the wavelength, and a value for a range is a mean over photon energy.", "r²SCAN misplaces the f levels of La, so the transitions from or to them are unreliable.", "The lowest plasmon is taken as the first energy at which ε₁ rises through zero with an ε₂ under 2, or under 5 if that zero is sharp. The strongest peak of energy loss can lie far higher. Over 8 eV ε₁ often grazes zero, so the plasmon can be many eV wide, and another zero could have counted. Its energy hasn't been tested against measurement."], "structure": {"cell": {"a": 19.741, "b": 4.994, "c": 6.94, "beta": 105.51}, "sites": [["La", "4i", 0.093, 0, 0.4651], ["La", "4i", 0.1599, 0, 0.9867], ["La", "4i", 0.2815, 0, 0.6912], ["La", "4i", 0.4772, 0, 0.1958], ["Cu", "2a", 0, 0, 0], ["Si", "4i", 0.3222, 0, 0.2734]], "relaxed_in": "r²SCAN", "starting_structure": "a calculated one from the Alexandria database"}, "values": {"unscreened_plasma_energy_of_free_electrons_eV": 2.14, "least_unscreened_plasma_energy_over_polarisations_eV": 1.65, "polarisation_of_plasmon_and_onset": "in the direction in which the crystal conducts best", "lowest_plasmon_eV": 11.62, "interband_onset_eV": null, "reflectance_percent": {"450 nm": 56, "550 nm": 60, "633 nm": 61, "650 nm": 62}, "permittivity_at_633_nm": {"ε1": -6.2, "ε2": 21}, "interband_ε2": {"0.5 eV": 89, "0.75 eV": 65, "1 eV": 46, "1.25 eV": 36, "1.5 eV": 29, "2 eV": 20, "3 eV": 12, "5 eV": 5.0}, "plasmonic_quality_−ε1/ε2_at_633_nm": 0.3, "colour_CIELAB": {"L*": 81, "a*": 0, "b*": 2, "C*": 3}, "sunlight_absorbed_by_an_opaque_piece_percent": 37, "daylight_through_a_10_nm_film_percent": 23, "width_of_hyperbolic_range_eV": 0.0, "absorption_of_a_small_sphere_in_water_um2_per_um3": {"400 to 700 nm": 17, "700 to 1350 nm": 4.4}, "mean_interband_ε2_from_800_to_2500_nm": 50}, "ground_state": {"method": "r²SCAN", "program": "dft", "energy_above_hull_meV_per_atom": 45, "magnetic_order": "none"}, "notes_on_the_results": {"notes": ["The free electrons' plasma energy is 2.14 eV (2.5 along b, 2.1 at 5° from c and 1.6 nearly perpendicular to the bc plane). The plasmon is given for light polarised in the direction in which the crystal conducts best. With the transitions between bands, the lowest plasmon lies at 11.62 eV, where that polarisation's ε₁ rises through zero and ε₂, with the free electrons' part, is 0.50.", "For light polarised in the direction in which the crystal conducts best, the ε₂ of the transitions between bands is already over 1 at 0.3 eV, the lowest energy that is looked at, so no onset is given. A clear window, in which it stays under 1 just above the plasmon, is looked for only where the plasmon lies under 5 eV.", "The absorption of a small sphere of it in water has no strong, clear peak between 0.5 and 5 eV, but rises to 105 μm² per μm³ by 5 eV. The sphere's plasmon needs ε₁ near −3.5 and a small ε₂.", "From 0.3 eV, the lowest energy that is looked at, to 0.92 eV, ε₁ is negative for one polarisation and positive for another. But to count as hyperbolic it has to be larger in size than ε₂ in both, and no such range is 0.05 eV wide. Within that stretch it comes nearest at 0.61 eV, where ε is −13 + 74i along b and 13 + 77i nearly perpendicular to the bc plane."]}, "run_times": {"this_property": ["r²SCAN single point with independent-particle optics (11 atoms, 200 k-points, 100-point k-mesh for the optics, 244 bands, k·p interpolation between the k-points): 62 s on 16 vCPUs (AMD EPYC)."]}}